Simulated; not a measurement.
{"formula": "Y2Pd4InAl", "space_group": "P-3m1", "property": "orbital make-up of the electronic states", "method": {"name": "r²SCAN, with Löwdin's projections of the states", "program": "our DFT code", "known_error": "In our tests on 61 crystals, our DFT code and VASP agreed within 0.05 eV on a centre and 1 point on a share nine times in ten, but another choice of orbitals often changes a share by 10 to 60% of itself, and typically moves a centre by 0.1 eV, or by 0.3 for an early metal's d and 0.7 for a metal's p."}, "notes": ["Our DFT code projects the states on free atoms' orbitals, made orthogonal by Löwdin's method, and our own script averages over energy, so counts and shares are approximate.", "A shell's centre is the mean energy of the middle 80% of its filled states, over all its element's atoms, and its marks are the means around their 10% and 90% points. Its count includes its share of the bonds, so a formally empty shell has one too.", "Energies are from the Fermi level, and states are counted down to −12 eV, or −17 for Y 4d, In 5s, In 5p and Al 3p. A shell may have gaps between its marks, so its centre is a mean and needn't be a level. Weight in a distant band can pull a mark far out, and the centre too.", "Densities of states are of both spins, and are converged to about 5%, except beside narrow peaks and in dips. Those at the Fermi level are averaged over about 0.1 eV, so beside a steep edge they take in its tail.", "The rest of the states lies in shells that aren't named, such as most elements' outer s, or in no orbital, as between the atoms. Most metals' empty p shells aren't projected on, so their neighbours' counts and shares take in part of that weight.", "The d shell of Y is wide enough to take in part of the neighbours' states, so its weight in the filled states and at the Fermi level can be too high.", "These states are calculated without spin–orbit coupling, which would split In 5p."], "values": {"filled_shells": {"Y 4d": {"electrons_per_atom": 1.9, "centre_eV": -2.5, "lower_mark_eV": -5.5, "upper_mark_eV": -0.3}, "Pd 4d": {"electrons_per_atom": 9.3, "centre_eV": -3.34, "lower_mark_eV": -4.5, "upper_mark_eV": -2.1}, "In 5s": {"electrons_per_atom": 1.2, "centre_eV": -6.12, "lower_mark_eV": -7.7, "upper_mark_eV": -1.5}, "In 5p": {"electrons_per_atom": 2.2, "centre_eV": -2.88, "lower_mark_eV": -5.0, "upper_mark_eV": -0.3}, "Al 3p": {"electrons_per_atom": 2.1, "centre_eV": -2.83, "lower_mark_eV": -5.0, "upper_mark_eV": -0.3}}, "states_at_the_fermi_level_per_eV_per_atom": 0.54, "mean_states_per_eV_per_atom_in_ranges_from_the_fermi_level": {"−1.5 to 0 eV": 0.44, "−0.3 to 0 eV": 0.53, "0 to 0.3 eV": 0.56, "0 to 1.5 eV": 0.53}, "shares_at_the_fermi_level_percent": {"Y 4d": 32, "In 5p": 18, "Al 3p": 18, "Pd 4d": 15, "In 5s": 1, "the rest": 17}, "states_at_the_fermi_level_per_eV_per_atom_of_its_element": {"Y 4d": 0.69, "Pd 4d": 0.16, "In 5s": 0.051, "In 5p": 0.78, "Al 3p": 0.77}}, "structure": {"cell": {"a": 4.455, "c": 9.07}, "sites": [["Y", "2d", "1/3", "2/3", 0.2537], ["Pd", "2d", "1/3", "2/3", 0.5762], ["Pd", "2d", "1/3", "2/3", 0.9101], ["In", "1a", 0, 0, 0], ["Al", "1b", 0, 0, 0.5]], "relaxed_in": "r²SCAN", "starting_structure": "a calculated one from the Open Quantum Materials Database"}, "ground_state": {"method": "r²SCAN", "program": "our DFT code", "energy_above_hull_meV_per_atom": 33, "magnetic_order": "none"}, "notes_on_the_results": {"notes": ["Within 1.5 eV of the Fermi level the density of states, per eV and atom and averaged over about 0.1 eV, is highest (0.64) at +1.15 eV. Within 1.5 eV of the Fermi level it is lowest (0.29) at +0.70 eV."]}, "run_times": {"this_property": ["Our DFT code, r²SCAN single point with density of states (8 atoms, 324 k-points, 2,312-point k-mesh for the density of states): 16 s on 16 vCPUs (AMD EPYC)."]}}